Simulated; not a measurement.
{"formula": "BiInS3", "space_group": "P2_1/m", "property": "point defect", "of": {"defect": "S vacancy", "site": ["S", "2e", 0.748, 0.25, 0.4799]}, "method": {"name": "HSE06 supercell at one k-point, with the atoms held where r²SCAN+rVV10 left them after a search in PBEsol, and corrected for its size", "program": "VASP 6.6.1, with our DFT code for the band gap and the permittivities, and pydefect 0.10.1 for the correction", "known_error": "Seven anion vacancies' levels were 0.5 eV from measured ones on average."}, "notes": ["Charges from +2 to 0 were calculated, in a supercell of 50 atoms whose images lie 10.2 Å apart. There, at one mean-value k-point, away from Γ, VASP relaxed nine defect structures with PBEsol, and then, with r²SCAN+rVV10, the best at each charge that the defect held. A relaxation stops, often at its first step in the second functional, once it is predicted to gain under 4 meV more in the first or 8 meV in the second, and that gain is counted. One that runs out of steps may have up to 50 meV left. The size correction (after Kumagai and Oba) uses a static permittivity of 14 to 48 by axis. Of three sites it is on the one that is lowest at a charge of +2, by 0.12 and 0.24 eV in PBEsol. Its other charges were started only there, and on another site its levels may differ.", "The remaining notes are on the crystal's structure and ground state.", "Without spin–orbit coupling, the gap in r²SCAN+rVV10 of a compound of Pb, Bi or Po can be far wider than the real one, as it is in PbTe and Bi₂Te₃.", "With spin–orbit coupling a gap in r²SCAN+rVV10 is usually too narrow, so it needn't be nearer the real one than the gap without."], "caution": "Some of these results are doubtful; see the notes after them.", "values": {"host_band_gap_eV": 1.97, "stable_charges": [2, 0], "further_charges_may_be_stable": true, "transition_levels": [{"charges": "+2/0", "above_valence_band_eV": 1.09, "below_conduction_band_eV": 0.87}]}, "structure": {"cell": {"a": 6.535, "b": 3.887, "c": 9.791, "beta": 92.66}, "sites": [["Bi", "2e", 0.1092, 0.25, 0.3512], ["In", "2e", 0.7436, 0.25, 0.9946], ["S", "2e", 0.0713, 0.25, 0.851], ["S", "2e", 0.4269, 0.25, 0.1474], ["S", "2e", 0.748, 0.25, 0.4799]], "relaxed_in": "r²SCAN+rVV10", "starting_structure": "a calculated one from the Materials Project"}, "ground_state": {"method": "r²SCAN+rVV10", "program": "our DFT code", "energy_above_hull_meV_per_atom": 29, "magnetic_order": "none"}, "notes_on_the_results": {"notes": ["VASP then ran HSE06 on three of the defect's structures and on the perfect cell, with the atoms held. Those are the states that were stable in r²SCAN or might become so, and the hybrid hasn't tested any other charge. The valence-band top is the perfect cell's highest level, moved by r²SCAN's step from its k-point to the true top, and the gap of 2.0 eV is HSE06's by our DFT code. These values leave out spin–orbit coupling, which narrows the ground state's gap by 0.50 eV.", "As the Fermi level rises through the gap, the defect's charge seems to go from +2 to 0. (+2/0) lies 1.09 eV above the valence-band top and 0.87 eV below the conduction-band bottom. It takes more than one electron at once (negative U), and there the charge +1 lies 0.23 eV higher. No negative state was found to be stable in the gap.", "Counting from the valence-band top, the study from r²SCAN+rVV10's energies, in the same gap, has (+2/0) at 0.99 eV.", "At a charge of +2, its 3 nearest Bi (at first 2.69 to 2.73 Å away) move about 0.1 Å outwards. At a charge of 0, its 3 nearest Bi (at first 2.69 to 2.73 Å away) move about 0.15 Å inwards.", "No run was made at a negative charge, since the search stops where PBEsol shows no level of the defect's own for more electrons, so such a state isn't ruled out.", "The study in r²SCAN has these doubts, which the hybrid hasn't tested. A separate search, for the crystal's doping limits, found this defect lower, with a formation energy at the valence-band top of 4.03 eV at a charge of −2, though perhaps on another site. So a stable charge or a level may be missing or wrong here.", "The remaining notes are on the crystal's structure and ground state.", "The crystal lies 29 meV per atom above another structure of this formula, one built by analogy with a form of InSbS₃, in space group Pnma."]}, "run_times": {"this_property": ["Our DFT code, r²SCAN single point, 2 runs (10 atoms): 7 s (36 k-points) and 39 s (150 k-points) on 4 vCPUs.", "Our DFT code, r²SCAN single point with band energies (10 atoms, 36 k-points, bands at 102 k-points): 7 s on 16 vCPUs (Intel Xeon).", "Our DFT code, r²SCAN single point with band energies, 4 runs (10 atoms): from 8 s (72 k-points, bands at 4 k-points) to 15 s (36 k-points, bands at 46 k-points) on 4 vCPUs (Intel Xeon), summing to 48 s.", "Our DFT code, HSE06 single point with band energies (10 atoms, 36 k-points, bands at 5 k-points): 73 s on 16 vCPUs (AMD EPYC).", "Our DFT code, r²SCAN DFPT Γ-point phonons, permittivity and Born charges with their ground state (10 atoms, 60 k-points, further k-points of its own for the field's response): 84 s on 4 vCPUs (AMD EPYC 9R45).", "pydefect, finite-size charge corrections, 10 runs: 2 to 3 s each on 4 vCPUs, summing to 22 s.", "Its runs, timed or not, include those on the perfect crystal, and the semilocal search for the defect's structures."]}}